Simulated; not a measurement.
{"formula": "SrPd2Si2", "space_group": "I4/mmm", "property": "vacancy", "of": {"defect": "Sr vacancy", "charge": 0}, "method": {"name": "r²SCAN supercell, relaxed in a fixed cell", "program": "dft", "known_error": "In 25 pure metals the vacancy's energy was 0.3 eV from the measured one on average and up to 1.1 eV off; no alloy or metallic compound was checked, and of magnetic compounds only two oxides, whose O vacancies were 0.3 and 0.9 eV too high."}, "notes": ["It is in a supercell of 50 atoms that repeats every 9.6 Å.", "In the compound the chemical potential of Sr is at most its element's, and wherever it is lower, the vacancy costs less by as much."], "structure": {"cell": {"a": 4.313, "c": 9.949}, "sites": [["Sr", "2a", 0, 0, 0], ["Pd", "4d", 0, 0.5, 0.25], ["Si", "4e", 0, 0, 0.3733]], "relaxed_in": "r²SCAN", "starting_structure": "a calculated one from the Materials Project"}, "values": {"formation_energy_with_its_atom_put_in_its_element_eV": 3.59, "the_same_with_no_atom_moved_eV": 3.65, "element_as": "fcc Sr (space group Fm-3m, ferromagnetic in r²SCAN, unlike the real metal; the moments lower that metal by about 8 meV per Sr atom)", "change_of_net_moment_muB": 0.0}, "ground_state": {"method": "r²SCAN", "program": "dft", "energy_above_hull_meV_per_atom": 0, "magnetic_order": "none"}, "notes_on_the_results": {"notes": ["Relaxing moves the nearest atoms: 8 Pd by 0.03 Å inwards; 10 Si by 0.03 Å inwards on average.", "A learned potential (PET-OMat) gave DFT its first guess, and found no other low minimum by pushing the atoms around this vacancy."]}, "run_times": {"this_property": ["The learned potential PET-OMat, relaxations of a supercell with a vacancy (49 atoms, 1 defect position): 35 s on 16 vCPUs (AMD EPYC).", "r²SCAN relaxation in a fixed cell, 2 runs (18 k-points, 4 steps): 41 s (50 atoms) and 42 s (49 atoms) on 16 vCPUs (Intel Xeon).", "r²SCAN single point, 5 runs: from 11 s (5 atoms, 1,500 k-points) to 72 s (49 atoms, 150 k-points) on 16 vCPUs, summing to 3.8 min.", "r²SCAN single point (5 atoms, 180 k-points): 14 s on 4 vCPUs (Intel Xeon).", "Together these used 94 vCPU-minutes.", "Its runs, timed or not, include those on the perfect crystal, but not any shared ones behind its element's energy."]}}